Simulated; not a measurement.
{"film": "amorphous Ga–Zn oxide (Ga:Zn = 2:1)", "defect": "an oxygen vacancy", "method": "Plane-wave PAW DFT in VASP 6.6.1, with the potentials In_d, Ga_d_GW, Zn, O and H, at 450 eV, in a periodic amorphous cell of about 72 metal atoms, made self-consistent at the one k-point (¼, ¼, ¼). Each run begins with a rough one in PBEsol, which in a charged cell gives a BRMIX warning, as it starts from neutral atoms. Every run is a single point at a structure that r²SCAN relaxed in our DFT code, in a cell that a learned potential had quenched. A defect's structure is a minimum from a search about one site. It needn't be the lowest there, nor its charge the stable one. The cell has one defect for about 100 O, and a uniform background cancels any charge. Its O are matched to the perfect film's by the least movement, which also names any vacant site, and a distance from the defect is from the nearest of that site and its H. r²SCAN and LAK are meta-GGAs, and HSE06 is a screened hybrid. A quadrupole coupling, as NMR sees it, is C_Q = eQV_zz/h, where V_zz is the largest principal value in size of the electric field gradient at the nucleus, with the atoms at rest and no spin. η is that tensor's asymmetry, from 0 to 1, and near 1 the sign of C_Q means little. Q is 2.85783 for ²H, −25.58 for ¹⁷O, 772 for ¹¹⁵In, 107 for ⁷¹Ga and 122 for ⁶⁷Zn, in mb (Pyykkö, Mol. Phys. 116, 1328, 2018), the last good to 8%. The cores are frozen, so their polarisation is left out. The atoms described are any H, any hydroxyl's O, the nearest metal to any H on metal and, where electrons are trapped, the nearby metal or pair of metals whose spheres gain most s electrons in r²SCAN. Beside an H, those must also match the metals that hold the electrons in our DFT code. If that leaves no O or no metal, the most changed one is added, which is that within 4 Å whose 1s level the defect moves most, up or down. In, Ga and Zn count as bonded to O within 2.65, 2.35 and 2.5 Å, and to H within 2.45, 2.2 and 2.25, and H to O within 1.3.", "film's_making": "The film is modelled by 8 cubic, periodic and stoichiometric cells of 168 atoms, with no surface and no hydrogen of their own. A learned potential cooled each from a melt, at 10 K/ps from 1,900 to 700 K, at no pressure. r²SCAN relaxed the cells to zero pressure, though a cube keeps a shear stress of about 1 GPa, and aged them: it put a vacancy (neutral, and +2) or a proton at each O, or a hydride beside each metal atom, relaxed, undid that and relaxed again, and kept any form that was over 0.04 eV lower with no O–O or metal–metal bond. A wider search can still find lower ones. A sputtered or ALD film isn't made so, and its structure may differ.", "known_errors": "Against PySCF's r²SCAN with all electrons in 11 small molecules, the gradients at In, Ga and Zn were on average 10 to 12% too small with the usual potentials, and 2 to 4% with semicore ones, which free the next s and p shells. With either they were about 4% too small at O, and 3% too large at H. In four cells of amorphous InGaZnO₄, semicore potentials raised In's by 10%, Ga's by 9% and Zn's by 4%. No value here is corrected for that. In five defects' cells with the usual potentials, a cutoff of 600 eV or four k-points moved an element's in r²SCAN by under 1% on average. No larger cell was tried, and no second code has repeated a film.", "lab_check": "Against seven measured couplings of Zn, Ga and O in crystalline oxides and hydroxides, r²SCAN's median miss was 20%, which misses our bar of 15%, LAK's 20% and HSE06's 18%. r²SCAN's were 20 to 26% too small at three Ga, 43% at the one Zn, and up to 17% too large at three O. With semicore potentials, which we tried afterwards, its median miss was 18%. We found none at In or H, or in a film.", "series": "Quadrupole couplings: oxygen vacancies in amorphous Ga–Zn oxide (Ga:Zn = 2:1)", "cell": {"name": "cell 8, site 77", "atoms_with_no_defect": "Ga48 Zn24 O96", "side_Å": 12.94, "film's_density_g/cm³": 5.08}, "charge": "+2", "metals_about_the_vacant_site_in_the_perfect_film": "Ga2Zn", "atoms_within_4_Å_of_the_defect_or_described_below,_by_their_numbers_in_this_cell,_xyz_in_Å": "the vacant site: 0.00 0.00 0.00; Zn 59: 2.25 0.44 -1.26; O 161: -0.83 -1.15 -2.58; O 164: 1.06 1.50 -2.35; Zn 54: 1.12 -2.04 1.91; O 130: -0.71 -2.32 1.85; Ga 22: -0.46 0.58 -2.96; O 118: -2.88 -0.02 1.06; O 124: 3.02 0.81 0.40; Ga 3: -1.95 -0.97 2.34; O 115: -1.37 2.83 0.57; O 92: 1.45 -0.56 3.08; O 162: -1.88 1.63 -2.42; Ga 42: -2.88 1.85 1.02; O 89: 2.82 -1.33 -1.76; Ga 7: -1.90 -2.46 -1.83; Zn 51: 2.83 0.51 2.35; Zn 64: -1.26 3.26 -1.30; O 86: -1.25 0.17 3.59; O 144: -0.61 -3.60 -1.21; O 158: 2.85 -2.33 1.26; O 150: -3.09 -2.34 -0.43", "nuclei": [{"nucleus": "¹⁷O of atom 164", "is": "the most changed O within 4 Å", "neighbours_(and_how_many_O_each_metal_has)": "Ga at 1.88 Å (4 O), Ga at 1.91 Å (4 O), Zn at 1.93 Å (3 O)", "from_the_defect_Å": 2.98, "in_the_perfect_film": "Ga at 1.87 Å (4 O), Ga at 1.91 Å (4 O), Zn at 2.02 Å (4 O)", "moved_from_there_Å": 0.26, "in_the_perfect_film_in_r²SCAN": {"C_Q_MHz": 6.23, "η": 0.83}, "C_Q_MHz": {"r²SCAN": 6.52, "LAK": 6.14, "HSE06": 6.68}, "η": {"r²SCAN": 0.31, "LAK": 0.3, "HSE06": 0.31}}, {"nucleus": "⁶⁷Zn of atom 59", "is": "the most changed metal within 4 Å", "neighbours": "O at 1.87, 1.92 and 1.93 Å; nearest metal Ga at 3.01 Å", "from_the_defect_Å": 2.61, "in_the_perfect_film": "O at 1.88, 2.00, 2.02 and 2.09 Å; nearest metal Ga at 2.72 Å", "moved_from_there_Å": 0.56, "in_the_perfect_film_in_r²SCAN": {"C_Q_MHz": 22.6, "η": 0.79}, "C_Q_MHz": {"r²SCAN": 53.2, "LAK": 54.1, "HSE06": 53.5}, "η": {"r²SCAN": 0.16, "LAK": 0.15, "HSE06": 0.18}}], "other_atoms_within_4_Å": {"columns": "the atom (and its neighbours), its distance from the defect in Å, C_Q in MHz in the perfect film in r²SCAN, the same here in r²SCAN, LAK and HSE06, and η here in r²SCAN", "rows": ["O 161 (Ga2Zn) 2.95 5.95 -6.04 -5.67 -6.30 0.66", "Zn 54 (3 O) 3.02 49.8 54.3 54.8 55.1 0.38", "O 130 (Ga2Zn) 3.05 5.57 4.87 4.73 4.95 0.35", "Ga 22 (4 O) 3.05 18.6 32.7 32.9 33.8 0.25", "O 118 (Ga3) 3.07 6.27 6.04 5.61 6.24 0.36", "O 124 (GaZn2) 3.15 4.91 5.83 5.42 6.02 0.19", "Ga 3 (4 O) 3.20 18.2 14.9 15.0 15.5 0.55", "O 115 (Ga2Zn) 3.20 5.41 5.69 5.23 5.89 0.52", "O 92 (GaZn2) 3.45 4.99 4.92 4.48 5.11 0.63", "O 162 (Ga2Zn) 3.47 4.75 5.31 5.01 5.46 0.49", "Ga 42 (4 O) 3.57 10.0 -7.7 -7.7 -7.9 0.64", "O 89 (Ga2Zn) 3.58 5.92 5.71 5.22 5.94 0.08", "Ga 7 (4 O) 3.61 -5.3 9.1 9.0 9.5 0.91", "Zn 51 (4 O) 3.71 -14.2 -12.1 -12.3 -12.7 0.91", "Zn 64 (4 O) 3.73 -20.0 -17.8 -17.9 -18.3 0.71", "O 86 (Ga3) 3.81 -5.44 5.32 4.83 5.57 0.79", "O 144 (Ga2Zn) 3.85 5.27 5.54 5.07 5.72 0.30", "O 158 (Ga2Zn) 3.89 5.71 5.73 5.40 5.90 0.24", "O 150 (Ga3) 3.90 5.22 5.48 5.15 5.67 0.54"]}, "run_times": ["r²SCAN ground state, with core levels and field gradients, in VASP, 2 runs (167 to 168 atoms): 502 to 736 s each on 16 vCPUs (AMD EPYC, Intel Xeon).", "LAK ground state, with core levels and field gradients, in VASP (167 atoms): 697 s on 16 vCPUs (AMD EPYC).", "HSE06 ground state, with core levels and field gradients, in VASP (167 atoms): 2,904 s on 16 vCPUs (Intel Xeon)."]}